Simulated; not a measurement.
{"formula": "Mg2TiCo5B2", "space_group": "P4/mbm", "property": "electric field gradients and quadrupole couplings", "method": {"name": "r²SCAN", "program": "dft", "known_error": "In our tests on 74 crystals, 83 quadrupole couplings of various elements lay typically 10% from the measured ones, and within 25% four times in five, though small ones can be far off."}, "notes": ["The gradients are for atoms at rest. Vzz is the tensor's principal value of largest size. A coupling is the size of eQVzz/h, for the isotope's tabulated quadrupole moment Q (Stone, IAEA, INDC(NDS)-0833, 2021). A site's number counts its element's sites in the structure's order.", "The remaining notes are on the crystal's structure and ground state.", "r²SCAN puts the magnetic metals Cr, Fe and Co too low in energy beside many of their compounds, so one that has been made can seem unstable, most of all where that element is among its competing phases."], "caution": "Some of these results are doubtful; see the notes after them.", "structure": {"cell": {"a": 8.784, "c": 2.799}, "sites": [["Mg", "4g", 0.1774, 0.6774, 0], ["Ti", "2a", 0, 0, 0], ["Co", "2c", 0, 0.5, 0.5], ["Co", "8j", 0.0685, 0.2224, 0.5], ["B", "4g", 0.3792, 0.8792, 0]], "relaxed_in": "r²SCAN", "starting_structure": "a calculated one from the Alexandria database"}, "values": {"sites": {"Mg": {"Vzz_1e21_V_per_m2": 0.4, "asymmetry": 0.47, "isotope": "25Mg", "quadrupole_coupling_size_MHz": 1.94, "highest_NQR_line_MHz": 0.561}, "Ti": {"Vzz_1e21_V_per_m2": -2.01, "asymmetry": 0.0, "isotope": "49Ti", "quadrupole_coupling_size_MHz": 12.0, "highest_NQR_line_MHz": 2.57}, "Co1": {"Vzz_1e21_V_per_m2": 4.87, "asymmetry": 0.07, "isotope": "59Co", "quadrupole_coupling_size_MHz": 49.4, "highest_NQR_line_MHz": 10.6}, "Co2": {"Vzz_1e21_V_per_m2": -2.5, "asymmetry": 0.51, "isotope": "59Co", "quadrupole_coupling_size_MHz": 25.4, "highest_NQR_line_MHz": 5.29}, "B": {"Vzz_1e21_V_per_m2": 0.2, "asymmetry": 0.98, "isotope": "11B", "quadrupole_coupling_size_MHz": 0.196, "highest_NQR_line_MHz": 0.112}}}, "ground_state": {"method": "r²SCAN", "program": "dft", "energy_above_hull_meV_per_atom": 158, "magnetic_order": "none"}, "notes_on_the_results": {"notes": ["By Löwdin's projections, B's p orbital along the axis of Vzz holds 1.00 electrons, and the two across it 0.98 each on average. These counts move charge from anions to cations, so they compare only between sites with like neighbours, and to about 0.03 electron. In our tests an imbalance of under 0.2 electron followed the gradient poorly.", "At Mg, Ti, Co1 and Co2, a coarser mesh of k-points may change the gradient by up to a quarter, or by 0.04 × 10²¹ V/m² where it is small.", "Where the asymmetry is near 1, Vzz's sign and axis say little."]}, "run_times": {"this_property": ["r²SCAN single point with electric field gradients (20 atoms, 800 k-points): 28 s on 16 vCPUs (Intel Xeon).", "r²SCAN single point with electric field gradients (20 atoms, 384 k-points): 94 s on 4 vCPUs (Intel Xeon).", "r²SCAN single point (20 atoms, 384 k-points): 2.2 min on 4 vCPUs (Intel Xeon).", "Together these used 23 vCPU-minutes."]}}